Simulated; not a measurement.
{"formula": "Ca2Ni3PtSb4", "space_group": "P-4m2", "property": "Mössbauer parameters", "of": {"nucleus": "121Sb"}, "method": {"name": "r²SCAN", "program": "dft", "known_error": "In our tests its isomer shifts missed 16 measured ones by 0.5 mm/s on average, and its quadrupole couplings missed 83 measured ones of various elements, three of them Sb's, by 10% in the median."}, "notes": ["The parameters are for atoms at rest. Velocities are for the γ ray of 37.13 keV. The coupling is eQVzz, for the ground level's tabulated quadrupole moment Q of −543 mb (Stone, IAEA, INDC(NDS)-0833, 2021). A site's number counts its element's sites in the structure's order.", "The isomer shift is against InSb, from the density at the nucleus by a straight line that is fitted to the measured shifts of 16 sites. In our tests that line put InSb itself at +0.47 mm/s, and not at zero. How well it ranks similar crystals hasn't been tested.", "Spin–orbit coupling is left out, which can move the gradients at and beside Pt and Sb. In our tests it moved some heavy elements' by next to nothing, and Bi's in Bi₂Se₃ by over half."], "structure": {"cell": {"a": 4.465, "c": 10.216}, "sites": [["Ca", "2g", 0, 0.5, 0.241], ["Ni", "1a", 0, 0, 0], ["Ni", "2g", 0, 0.5, 0.6209], ["Pt", "1b", 0.5, 0.5, 0], ["Sb", "1c", 0.5, 0.5, 0.5], ["Sb", "1d", 0, 0, 0.5], ["Sb", "2g", 0, 0.5, 0.8629]], "relaxed_in": "r²SCAN", "starting_structure": "a calculated one from the Alexandria database"}, "values": {"sites": {"Sb1": {"isomer_shift_mm_per_s": 0.04, "quadrupole_coupling_mm_per_s": 7.68, "Vzz_1e21_V_per_m2": -17.5, "asymmetry": 0, "Vzz_axis": "along c"}, "Sb2": {"isomer_shift_mm_per_s": 0.04, "quadrupole_coupling_mm_per_s": 7.87, "Vzz_1e21_V_per_m2": -18.0, "asymmetry": 0, "Vzz_axis": "along c"}, "Sb3": {"isomer_shift_mm_per_s": 1.96, "quadrupole_coupling_mm_per_s": -2.04, "Vzz_1e21_V_per_m2": 4.65, "asymmetry": 0.37, "Vzz_axis": "at right angles to c"}}, "mean_isomer_shift_mm_per_s": 1.0}, "ground_state": {"method": "r²SCAN", "program": "dft", "energy_above_hull_meV_per_atom": 58, "magnetic_order": "none"}, "notes_on_the_results": {"notes": ["By Löwdin's projections, Sb1's valence shell holds 1.67 s and 3.58 p electrons, of which the p orbital along the axis of Vzz holds 1.37 electrons, and the two across it 1.11 each on average; Sb2's valence shell holds 1.67 s and 3.58 p electrons, of which the p orbital along the axis of Vzz holds 1.37 electrons, and the two across it 1.10 each on average; Sb3's valence shell holds 1.59 s and 3.77 p electrons, of which the p orbital along the axis of Vzz holds 1.23 electrons, and the two across it 1.27 each on average. These counts move charge from anions to cations, so they compare only between sites with like neighbours, and to about 0.03 electron. In our tests such counts followed large changes of a gradient, but not always those of about 10%. In a few test crystals an s electron was worth about −19 mm/s of shift, and a p electron +1."]}, "run_times": {"this_property": ["r²SCAN single point with electric field gradients, 2 runs (10 atoms): 27 s (968 k-points) and 38 s (1,960 k-points) on 16 vCPUs (AMD EPYC).", "r²SCAN single point (10 atoms, 432 k-points): 57 s on 4 vCPUs (AMD EPYC).", "Together these used 21 vCPU-minutes."]}}